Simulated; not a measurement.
{"formula": "SrTiO3", "space_group": "Pm-3m", "property": "doping limits", "method": {"name": "r²SCAN supercells of the charged native defects, at one k-point, corrected for their size, and set against HSE06's band edges, with the energies of some that come near setting a limit from a larger supercell of 130 atoms", "program": "VASP 6.6.1, with our DFT code for the band edges and the permittivity, and pydefect 0.10.1 for the correction", "known_error": "Where two crystals' limits differed by 0.75 eV or more, the one with the lower value had reached the higher measured carrier density in 26 of 26 p-type pairs, mostly against three oxides, and 36 of 47 n-type ones, and in wide gaps the limits can be too hopeful by 0.7 eV or more."}, "notes": ["A limit is the Fermi level at which the first of these native defects costs nothing, and says nothing of whether a dopant dissolves or is shallow.", "Aligned by the mean electrostatic potential, HSE06's valence-band top lies 0.70 eV below r²SCAN's, and its conduction-band bottom 0.40 eV above r²SCAN's, whose gap is 2.24 eV with the supercell's settings. HSE06 can make a gap this wide too narrow, and both limits too hopeful. In our tests the limits were up to 0.7 eV too hopeful in main-group oxides and nitrides, and the gaps fell shortest in salts, while those of titanates and a tantalate were about right. The chemical potentials are bounded by the crystal's competing phases, calculated in our DFT code with r²SCAN at 0 K, and by O₂ at 1000 K and 1 bar, with free energies from CODATA and the NIST-JANAF tables. Any lower form of its own formula is ignored.", "The remaining notes are on the crystal's structure and ground state.", "The gap in r²SCAN is typically 20 to 30% too narrow, by our tests."], "caution": "Some of these results are doubtful; see the notes after them.", "structure": {"cell": {"a": 3.907}, "sites": [["Sr", "1a", 0, 0, 0], ["Ti", "1b", 0.5, 0.5, 0.5], ["O", "3c", 0, 0.5, 0.5]], "relaxed_in": "r²SCAN", "starting_structure": "a measured one from the Crystallography Open Database"}, "values": {"host_band_gap_eV": 3.34, "p_type_limit_above_valence_band_eV": 1.09, "n_type_limit_below_conduction_band_eV": null, "growth_for_these_limits": "the best for each doping"}, "ground_state": {"method": "r²SCAN", "program": "our DFT code", "energy_above_hull_meV_per_atom": 0, "magnetic_order": "none"}, "notes_on_the_results": {"notes": ["The perfect crystal gains by a distortion that a defect or a carrier set off in another calculation, so it is probably unstable at 0 K, and these numbers are for the undistorted form.", "The limits are from vacancies of Sr, Ti and O; interstitial Sr, Ti and O; the antisites O on Sr, O on Ti, Sr on O, Ti on O, Ti on Sr and Sr on Ti. Net charges are in brackets, with any spin. With its electrons paired, each is taken at its usual charges, or, if it has none, at growing charges of both signs, up to one that is too great for it, and beyond 4 only as far as its ions' full charges lead. Unpaired electrons are tried where one of those states has a level for them. A listed state needn't be the defect's stable one anywhere in the gap, and at a high charge may include carriers that the host traps beside it. The supercell has 60 atoms, and its images lie 9.6 Å apart. There, at one mean-value k-point, away from Γ, VASP relaxed 47 defect structures with PBEsol, and then, with r²SCAN, each defect's best at each charge that it held. A relaxation stops, often at its first step in the second functional, once it is predicted to gain under 4 meV more in the first or 8 meV in the second, and that gain is counted. One that runs out of steps may have up to 50 meV left. The size correction (after Kumagai and Oba) uses a static permittivity taken as over 200. In our DFT code's perturbation theory with r²SCAN a polar vibration is imaginary, at 87i cm⁻¹, so the crystal has no static permittivity of its own, and that vibration is taken as real and very soft.", "With r²SCAN, VASP also relaxed the defects that come within 0.2 eV of setting the p-type limit in a larger supercell, of 130 atoms whose images lie 12.4 Å apart, and corrected them likewise. That changed their energies by −0.10 eV for the O vacancy (2+). The results include those changes, while the structures and the other defects' energies are the first cell's. The first cell alone gave a p-type limit of 1.03 eV. In our tests, doubling the cell once more moved such defects' pinning levels by 0.03 eV on average, either way, and by 0.16 at most.", "p-type limit: 1.09 eV, counted from the valence-band top into the gap. With the Fermi level there, the O vacancy (2+) costs nothing. This is in the growth that favours p-type doping most, with chemical potentials, counted from the elements at 0 K, of −5.12 eV for Sr, −8.85 eV for Ti and −1.10 eV for O, in equilibrium with O₂ gas at 1000 K and 1 bar and solid Sr₄Ti₃O₁₀ from the Materials Project.", "In that growth, with the Fermi level at the valence-band top, the formation energies, in the order in which the donors would pin it, are −2.17 eV for the O vacancy (2+), −2.02 eV for Ti on O (6+), 0.54 eV for interstitial Ti (4+), 0.73 eV for Ti on O (5+, spin 1/2), 1.32 eV for Sr on O (4+), 0.86 eV for Ti on Sr (2+), 5.35 eV for Ti on O (4+), 4.42 eV for interstitial Sr (2+) and 3.57 eV for Ti on Sr (+, spin 1/2). Around the O vacancy (2+), its 2 nearest Ti (at first 1.95 Å away) move about 0.15 Å outwards.", "n-type limit: not settled, since the whole cell rearranged around O on Ti (6−), which might pin first. The structures that did settle put it at −1.24 eV or more, counted from the conduction-band bottom into the gap. Only with the Fermi level at that value would the Ti vacancy (4−) cost nothing. This is with chemical potentials, counted from the elements at 0 K, of −0.83 eV for Sr, −0.28 eV for Ti and −5.39 eV for O, in equilibrium with solid Sr₄Ti₃O₁₀ from the Materials Project and solid Ti₂O from the Materials Project.", "In that growth, with the Fermi level at the conduction-band bottom, the formation energies, in the order in which the acceptors would pin it, are 4.97 eV for the Ti vacancy (4−), 3.15 eV for the Sr vacancy (2−), 7.39 eV for O on Sr (4−), 4.48 eV for Sr on Ti (2−), 4.55 eV for interstitial O (2−), 11.35 eV for O on Ti (4−), 9.03 eV for O on Sr (3−, spin 1/2), 9.97 eV for O on Sr (2−), 6.15 eV for interstitial O (−, spin 1/2), 15.74 eV for O on Ti (2−) and 17.71 eV for O on Ti (−, spin 1/2). Around the Ti vacancy (4−), its 6 nearest O (at first 1.95 Å away) move about 0.15 Å outwards.", "O on Sr (2+), O on Sr (+), O on Ti (2+) and O on Ti (+) are left out, since each doesn't hold that charge here, and takes electrons from the valence band or from distant atoms. Sr on O (2+), Ti on O (2+), Sr on O (2−), Sr on O (−), Ti on O (2−) and Ti on O (−) are left out, since each doesn't hold that charge here, and gives electrons to the conduction band or to distant atoms. Whether a defect holds a charge was tested only in PBEsol or r²SCAN, so a state that is left out might be held with the Fermi level between r²SCAN's band edge and HSE06's."]}, "run_times": {"this_property": ["Our DFT code, r²SCAN single point (5 atoms, 128 k-points): 6 s on 4 vCPUs (Intel Xeon Platinum 8259CL).", "Our DFT code, HSE06 single point (5 atoms, 128 k-points): 5 s on 16 vCPUs (AMD EPYC).", "Our DFT code, r²SCAN single point with band energies (5 atoms, 500 k-points, bands at 4 k-points): 4 s on 4 vCPUs (AMD EPYC).", "Our DFT code, r²SCAN DFPT Γ-point phonons, permittivity and Born charges with their ground state (5 atoms, 256 k-points, 256-point k-mesh for the density and further k-points of its own for the field's response): 16 s on 4 vCPUs (Intel Xeon 6975P-C).", "pydefect, finite-size charge corrections, 68 runs: 1 to 4 s each on 4 vCPUs, summing to 2.6 min.", "Its runs, timed or not, include those on the perfect crystal, and any on an element, but not those behind its hull of competing phases."]}}